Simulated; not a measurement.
{"formula": "C10H16FeN6O2", "space_group": "Cc", "property": "spin–orbit splittings at the band edges", "method": {"name": "r²SCAN with spin–orbit coupling", "program": "dft", "known_error": "In our tests on 11 semiconductors with no atom heavier than tellurium, r²SCAN's split-off energies were typically 5% under the measured ones (in Carrier and Wei, arXiv:cond-mat/0403409), while its gaps are usually too narrow, and its spin splittings have had only one test against measurement (Sakano et al., arXiv:1205.3005)."}, "notes": ["The bands, and so the gap, were made self-consistent with spin–orbit coupling, with no atom moved.", "Coordinates of k are in the reciprocal axes of the conventional cell.", "The remaining notes are on the crystal's structure and ground state.", "In a crystal of molecules, the gap in r²SCAN+rVV10 was typically 35 to 45% narrower than by G₀W₀ in our tests."], "values": {"r²SCAN_gap_without_the_coupling_eV": 2.36, "r²SCAN_gap_with_the_coupling_eV": 2.36, "valence_top_at": "zone-boundary point k = (1, 0, 0)", "conduction_bottom_at": "zone-boundary point k = (1, 0, 0)", "valence_spin_splitting_meV": 0, "valence_spin_splitting_coefficient_α_eV_Å": "under 0.05", "conduction_spin_splitting_meV": 0, "conduction_spin_splitting_coefficient_α_eV_Å": "under 0.05"}, "structure": {"cell": {"a": 12.951, "b": 8.834, "c": 11.517, "beta": 100.59}, "sites": [["Fe", "4a", -0.0011, 0.2288, -0.0017], ["C", "4a", -0.0011, 0.0649, 0.6873], ["C", "4a", 0.0676, 0.1927, 0.1582], ["C", "4a", 0.1363, 0.0732, 0.33], ["C", "4a", 0.1799, 0.423, 0.1868], ["C", "4a", 0.1873, 0.2071, 0.3289], ["C", "4a", 0.2948, 0.0444, 0.0989], ["C", "4a", 0.3055, 0.2265, 0.6603], ["C", "4a", 0.3445, 0.1339, 0.0313], ["C", "4a", 0.4175, 0.1004, 0.5341], ["C", "4a", 0.4874, 0.0985, 0.9153], ["O", "4a", 0.1535, 0.3248, 0.8721], ["O", "4a", 0.377, 0.4748, 0.9118], ["N", "4a", 0.0635, 0.0664, 0.2258], ["N", "4a", 0.0879, 0.2908, 0.928], ["N", "4a", 0.1439, 0.279, 0.2247], ["N", "4a", 0.3403, 0.0971, 0.6004], ["N", "4a", 0.4189, 0.0443, 0.9927], ["N", "4a", 0.4244, 0.4155, 0.4539], ["H", "4a", -0.028, 0.2814, 0.3989], ["H", "4a", 0.0694, 0.417, 0.4561], ["H", "4a", 0.0268, 0.1207, 0.6142], ["H", "4a", 0.1137, 0.5006, 0.1651], ["H", "4a", 0.1437, -0.016, 0.3948], ["H", "4a", 0.237, 0.4703, 0.2587], ["H", "4a", 0.2552, 0.2999, 0.5974], ["H", "4a", 0.2316, 0.0672, 0.145], ["H", "4a", 0.2518, 0.2557, 0.3901], ["H", "4a", 0.2155, 0.4072, 0.1087], ["H", "4a", 0.2614, 0.1871, 0.7264], ["H", "4a", 0.3331, 0.2506, 0.0047], ["H", "4a", 0.3731, 0.2914, 0.7034], ["H", "4a", 0.4728, 0.0361, 0.832], ["H", "4a", 0.4178, 0.4698, 0.1568], ["H", "4a", 0.5025, 0.3578, 0.2612]], "relaxed_in": "r²SCAN+rVV10", "starting_structure": "a measured one from the Crystallography Open Database"}, "ground_state": {"method": "r²SCAN+rVV10", "program": "dft", "energy_above_hull_meV_per_atom": 307, "magnetic_order": "none"}, "notes_on_the_results": {"notes": ["Without the coupling, neither edge is a threefold level that lies clear of the other bands, so no split-off energy is given.", "Spins at the valence edge: the band's two branches lie within 1 meV of each other. Near the zone-boundary point k = (1, 0, 0) they have no splitting that is linear in k, or one with a coefficient under 0.05 eV Å. The fit gives about 0.005, which is too small to be resolved here.", "Spins at the conduction edge: the band's two branches lie within 1 meV of each other. Near the zone-boundary point k = (1, 0, 0) they have no splitting that is linear in k, or one with a coefficient under 0.05 eV Å. The fit gives about 0.034, which is too small to be resolved here.", "The remaining notes are on the crystal's structure and ground state.", "Its volume ends 5% smaller than in the measured structure from which it began. The calculation leaves out thermal and zero-point expansion."]}, "run_times": {"this_property": ["r²SCAN single point, 2 runs (70 atoms): 18 s (18 k-points) and 60 s (72 k-points) on 16 vCPUs (Intel Xeon).", "r²SCAN single point with band energies, 2 runs (70 atoms, 18 k-points): 24 s (bands at 11 k-points) and 71 s (bands at 51 k-points) on 16 vCPUs (Intel Xeon).", "r²SCAN+SOC single point with band energies (70 atoms, 18 k-points, with a search for the band edges over many further k-points): 3.6 min on 16 vCPUs (Intel Xeon).", "Together these used 1.7 vCPU-hours."]}}